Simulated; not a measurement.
{"formula": "Gd0.25Y0.75VO4", "space_group": "I4_1/amd", "property": "random alloy", "of": {"alloy": "Gd1-xYxVO4", "x": 0.75}, "method": {"name": "r²SCAN on a special quasirandom cell of 96 atoms, at 0 K and without the entropy of mixing; the gap is HSE06's without spin–orbit coupling, from that cell's highest filled level to its lowest empty one", "program": "The DFT code, and icet 4.0 for the arrangement", "known_error": "In our tests on 35 oxides of early transition metals to which it gave over 4 eV, HSE06's gap was always wider than the measured one, mostly an edge of absorption, by 1.0 eV on average."}, "notes": ["The gap is that of one small arrangement, whose outermost levels may lie on a few atoms, so it can differ in a larger cell.", "In our tests two codes' mixing energies differed by up to 1.3 meV per atom, which here would be 0.04 eV in the interaction parameter.", "r²SCAN can choose the wrong magnetic order for an end member, or give one to a crystal that really has none.", "The cell holds only 4 Gd atoms, so it is a rough stand-in for a random alloy.", "The distances are means over each shared site's 8 nearest atoms.", "The formation energy is relative to ferromagnetic hcp Gd, hcp Y (ferromagnetic in r²SCAN, unlike the real metal; the moments lower that metal by about 40 meV per Y atom), bcc V and O₂ molecules."], "values": {"band_gap_eV": 4.5, "mixing_energy_meV_per_atom": 0.4, "interaction_parameter_eV_per_shared_site": 0.014, "formation_energy_eV_per_atom": -3.283, "net_spin_moment_μB_per_atom": 0.0, "mean_sizes_of_spin_moments_in_atomic_spheres_μB": {"Gd": 6.87}, "density_g_per_cm3": 4.56, "volume_Å3_per_atom": 13.42, "volume_above_vegards_law_percent": 0.0, "mean_nearest_neighbour_distances_Å": {"Gd–O": 2.4, "Y–O": 2.37}}, "structure": {"origin_choice": 2, "cell": {"a": 7.151, "c": 6.298}, "sites": [[{"Gd": 0.25, "Y": 0.75}, "4a", 0, 0.75, 0.125], ["V", "4b", 0, 0.25, 0.375], ["O", "16h", 0, 0.0664, 0.2019]], "relaxed_in": "r²SCAN", "starting_structure": "one between the relaxed GdVO4 and YVO4, both begun in the structure of GdVO4, which is a measured one from the Crystallography Open Database"}, "ground_state": {"method": "r²SCAN", "program": "dft", "energy_above_hull_meV_per_atom": 0}, "notes_on_the_results": {"notes": ["The cell's spins were started in the antiferromagnetic order that was found for GdVO4. No other start was tried, so a lower state may exist, and a real alloy's spins may be disordered. The mixing energy is taken from each end member's own lowest state, which for YVO4 has no moments.", "The structure is the supercell's average, in GdVO4's symmetry, and the atoms lie up to 0.03 Å from its sites. A learned potential took the relaxation's first steps, and DFT finished it.", "Another structure of this formula, one from the Materials Project in space group C222, is level with the crystal, and has nearly the same volume."]}, "run_times": {"this_property": ["r²SCAN single point, 10 runs (spin-polarised): from 5 s (12 atoms, 4×4×4 k-mesh) to 24 s (12 atoms, 6×6×6 k-mesh) on 4 vCPUs, summing to 2.2 min.", "r²SCAN relaxation, 2 runs (12 atoms, spin-polarised, 6 steps): 19 s (4×4×4 k-mesh) and 19 s (32 k-points) on 4 vCPUs (Intel Xeon).", "r²SCAN single point with band energies (12 atoms, 6×6×6 k-mesh, bands at 60 k-points, spin-polarised): 14 s on 16 vCPUs (AMD EPYC).", "r²SCAN single point with band energies (12 atoms, 6×6×6 k-mesh, bands at 4 k-points, spin-polarised): 25 s on 4 vCPUs (Intel Xeon 6975P-C).", "The learned potential PET-OMat, first guess at the structure, which DFT may not use (12 atoms): 8 s on 4 vCPUs (AMD EPYC).", "r²SCAN single point, 2 runs (12 atoms): 10 s (256 k-points) and 11 s (4×4×4 k-mesh, spin-polarised) on 4 vCPUs (Intel Xeon).", "r²SCAN single point (96 atoms, 36 k-points, spin-polarised): 2.8 min on 16 vCPUs (AMD EPYC).", "r²SCAN relaxation (12 atoms, 4×4×4 k-mesh, 6 steps): 11 s on 4 vCPUs (Intel Xeon).", "r²SCAN relaxation (96 atoms, 8 k-points, spin-polarised, 5 steps): 3.1 min on 16 vCPUs (Intel Xeon).", "r²SCAN single point with band energies, 3 runs (12 atoms, 4×4×4 k-mesh): from 8 s (bands at 9 k-points) to 14 s (bands at 60 k-points) on 4 vCPUs (Intel Xeon), summing to 30 s.", "r²SCAN single point with band energies, 2 runs (96 atoms, 36 k-points, spin-polarised): 7.6 min (bands at 26 k-points) and 9.7 min (bands at 36 k-points) on 16 vCPUs (Intel Xeon).", "The learned potential PET-OMat, relaxations of the shaken end members, with the choice of their supercell (96 atoms): 37 s on 4 vCPUs (AMD EPYC).", "icet and the learned potential PET-OMat, search for a special quasirandom structure, and its relaxation to start DFT from (96 atoms): 31 s on 4 vCPUs (AMD EPYC).", "HSE06 single point with band energies (96 atoms, 8 k-points, bands at 1 k-point, spin-polarised): 4.7 min on 32 vCPUs (Intel Xeon).", "Together these used 9.1 vCPU-hours.", "Its runs, timed or not, include those on its pure end members."]}}